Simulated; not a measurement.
{"formula": "InZrSeS", "space_group": "R3m", "property": "relaxed structure and formation energy", "method": {"name": "r²SCAN", "program": "dft", "known_error": "On compounds other than oxides and halides in our tests, it missed measured formation enthalpies by 0.06 eV per atom and volumes by 1.6% on average. Its competing phases and elements may have used any of our builds. Put on one zero, their energies agreed within 0.13 meV per atom in nine of ten, but about one magnetic run in fifty ended in another state."}, "notes": ["A learned potential took the relaxation's first steps, and DFT finished it. No distortion of lower symmetry was looked for, except any that an order of spins or orbitals brings, so the crystal may be unstable against one.", "The hull is built from a list of measured and predicted phases of these elements, in the same method. Most of those were relaxed by a learned potential and then loosely by DFT, which in a few left the potential's cell as it was.", "In our tests the cohesive energies of 22 transition metals missed by 0.4 eV per atom on average, and a compound carries its elements' errors in proportion.", "The states at the Fermi level are averaged over about 0.1 eV.", "Our list of phases has no other structure of this formula, so none was compared."], "structure": {"cell": {"a": 3.658, "c": 25.557}, "sites": [["In", "3a", 0, 0, 0], ["Zr", "3a", 0, 0, 0.1583], ["Se", "3a", 0, 0, 0.557], ["S", "3a", 0, 0, 0.7664]], "relaxed_in": "r²SCAN", "before_relaxation": {"source": "a calculated one from the Alexandria database", "space_group": "R3m", "cell": {"a": 3.663, "c": 25.237}, "sites": [["In", "3a", 0, 0, 0], ["Zr", "3a", 0, 0, 0.1585], ["Se", "3a", 0, 0, 0.5593], ["S", "3a", 0, 0, 0.7651]]}}, "values": {"formation_energy_eV_per_atom": -1.205, "energy_above_hull_meV_per_atom": 80, "cohesive_energy_eV_per_atom": 4.6, "band_gap_eV": 0.0, "states_at_fermi_level_per_eV_per_atom": 0.51, "unenhanced_sommerfeld_coefficient_mJ_per_K2_per_mol_of_atoms": 1.2, "density_g_per_cm3": 5.33, "volume_Å3_per_atom": 24.67, "magnetic_order": "none", "dimensions_of_bonding": 3, "is_polar": true, "nearest_neighbours_Å": {"Zr–S": 2.59, "Zr–Se": 2.69, "In–S": 3.31}, "neighbours": {"In": "3 S at 3.31 Å, 3 Se at 3.51 Å and 6 In at 3.66 Å", "Zr": "3 S at 2.59 Å, 3 Se at 2.69 Å and 6 Zr at 3.66 Å [ZrS₃Se₃ octahedron, angles 86 to 92°]", "Se": "3 Zr at 2.69 Å and 3 In at 3.51 Å", "S": "3 Zr at 2.59 Å and 3 In at 3.31 Å"}, "lowest_mixture_of_other_formulas": [{"formula": "Zr2S3", "space_group": "C2/m", "share_of_atoms": 0.417, "formation_energy_eV_per_atom": -1.866, "structure_is_by_analogy": true}, {"formula": "ZrSe2", "space_group": "P-3m1", "share_of_atoms": 0.25, "formation_energy_eV_per_atom": -1.577, "structure_is_from": "the Materials Project"}, {"formula": "InSe", "space_group": "P6_3/mmc", "share_of_atoms": 0.167, "formation_energy_eV_per_atom": -0.682, "structure_is_from": "the Materials Project"}, {"formula": "In", "share_of_atoms": 0.167}], "energy_above_that_mixture_meV_per_atom": 80}, "notes_on_the_results": {"notes": ["Through its 3 Se and 3 S, In shares a face with 1 Zr, edges with 6 In and 3 Zr, and corners with 9 Zr. Through its 3 Se and 3 S, Zr shares a face with 1 In, edges with 3 In and 6 Zr, and corners with 9 In.", "The formation energy is relative to tetragonal In, ω-Zr (lower in r²SCAN than its usual form), trigonal Se and orthorhombic S₈.", "No lower state came from starting with parallel or opposed spins."]}, "run_times": {"relaxation_and_ground_state": ["The learned potential PET-MAD, first guess at the structure, which DFT may not use (4 atoms): 11 s on 4 vCPUs (AMD EPYC).", "r²SCAN single point, 7 runs: from 6 s (4 atoms, 432 k-points, light settings) to 15 s (8 atoms, 196 k-points, spin-polarised, light settings) on 4 vCPUs, summing to 70 s.", "r²SCAN single point, 2 runs (8 atoms, 196 k-points, spin-polarised, light settings): 8 s each on 16 vCPUs (AMD EPYC).", "r²SCAN relaxation (4 atoms, 400 k-points, 5 steps): 14 s on 4 vCPUs (AMD EPYC).", "r²SCAN relaxation (4 atoms, 2,700 k-points, 6 steps): 22 s on 16 vCPUs (AMD EPYC).", "r²SCAN single point with band energies (4 atoms, 578 k-points, bands at 267 k-points): 27 s on 4 vCPUs (Intel Xeon).", "Together these used 18 vCPU-minutes."]}}